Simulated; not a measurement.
{"formula": "Ca4PdAu3", "space_group": "Pmm2", "property": "plasma frequency and Fermi velocity", "method": {"name": "r²SCAN", "program": "The DFT code and BoltzTraP2 26.3.1", "known_error": "In our tests on 28 metals, its plasma frequencies missed the measured ones by 13% in the median and were mostly too high, most of all in the magnets Fe and FeSn, at 1.7 and 2.6 times the measured."}, "notes": ["BoltzTraP2 interpolated the bands from 1242 irreducible k-points. The sums over the Fermi surface are at 300 K, without spin–orbit coupling. The plasma frequency is Drude's, unscreened. All electrons are taken to have one mean free path λ, which isn't calculated. Correlations that make electrons heavier are left out."], "structure": {"cell": {"a": 4.015, "b": 4.524, "c": 10.911}, "sites": [["Ca", "1a", 0, 0, 0], ["Ca", "1b", 0, 0.5, 0.2891], ["Ca", "1c", 0.5, 0, 0.5122], ["Ca", "1d", 0.5, 0.5, 0.7845], ["Pd", "1a", 0, 0, 0.7238], ["Au", "1b", 0, 0.5, 0.5697], ["Au", "1c", 0.5, 0, 0.2269], ["Au", "1d", 0.5, 0.5, 0.0666]], "relaxed_in": "r²SCAN", "starting_structure": "a calculated one from the Open Quantum Materials Database"}, "values": {"plasma_frequency_eV": 4.05, "rms_fermi_velocity_1e5_m_per_s": 6.2, "resistivity_times_mean_free_path_1e-16_ohm_m2": 20.2, "lowest_plasma_frequency_eV": 3.33, "highest_plasma_frequency_eV": 4.92, "resistivity_times_mean_free_path_along_best_axis_1e-16_ohm_m2": 14.3, "resistivity_times_mean_free_path_along_worst_axis_1e-16_ohm_m2": 29.0}, "ground_state": {"method": "r²SCAN", "program": "dft", "energy_above_hull_meV_per_atom": 2, "magnetic_order": "none"}, "notes_on_the_results": {"notes": ["The plasma frequency is 4.92 eV along b, 3.72 along a and 3.33 along c, with a root mean square of 4.05. On their own k-mesh, these sums have 0.40 states per eV and atom at the Fermi level.", "The resistivity times λ is 14.3 × 10⁻¹⁶ Ω m² along b, 22.5 along a and 29.0 along c, with a harmonic mean of 20.2."]}, "run_times": {"this_property": ["r²SCAN single point with band energies (8 atoms, 240 k-points, bands at 72 k-points): 42 s on 4 vCPUs (AMD EPYC).", "r²SCAN single point with band energies, 6 runs (8 atoms, 240 k-points): from 18 s (bands at 195 k-points) to 65 s (bands at 1,242 k-points) on 16 vCPUs (AMD EPYC), summing to 2.9 min.", "BoltzTraP2, band interpolation and Boltzmann transport, 4 runs (8 atoms, 5 bands): from 6 s (195 irreducible k-points) to 11 s (1,242 irreducible k-points) on 4 vCPUs (Intel Xeon), summing to 30 s.", "Together these used 51 vCPU-minutes."]}}